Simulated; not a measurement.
{"formula": "BiSnSbO6", "space_group": "P312", "property": "point defect", "of": {"defect": "Bi vacancy"}, "method": {"name": "HSE06 supercell at one k-point, with the atoms held where r²SCAN left them after a search in PBEsol, and corrected for its size", "program": "VASP 6.6.1, with our DFT code for the band gap and the permittivities, and pydefect 0.10.1 for the correction", "known_error": "This sort of defect wasn't checked systematically, but donors' levels deeper than 0.1 eV were 0.3 eV from measured ones on average, and anion vacancies' 0.5 eV; it binds localised holes less deeply than our study in r²SCAN, by up to 2 eV in the widest gaps."}, "notes": ["Charges from +3 to −3 were calculated, in a supercell of 72 atoms whose images lie 9.9 Å apart. There, at one mean-value k-point, away from Γ, VASP relaxed 35 defect structures with PBEsol, and then, with r²SCAN, the best at each charge that the defect held. A relaxation stops, often at its first step in the second functional, once it is predicted to gain under 4 meV more in the first or 8 meV in the second, and that gain is counted. One that runs out of steps may have up to 50 meV left. The size correction (after Kumagai and Oba) uses a static permittivity of 23 to 25 by axis.", "At a charge of −1 or above, the vacancy's holes can bond the anions around it in many ways. So further starting structures brought those anions together, or moved one towards the empty site. The most promising new structures, if any, were also relaxed in r²SCAN, and count where it finds them clearly lower. A still lower one isn't ruled out.", "Each charge's spin was chosen at a k-point that splits degenerate levels, and in PBEsol unless another came close there, so a higher one may be the true one. Only the nearest neighbours are listed, so longer bonds may be left out.", "In such a compound of Bi, HSE06's gap may be too wide as well as too narrow, and the levels' depths err with it.", "The remaining notes are on the crystal's structure and ground state.", "With spin–orbit coupling a gap in r²SCAN is usually too narrow, so it needn't be nearer the real one than the gap without."], "caution": "Some of these results are doubtful; see the notes after them.", "values": {"host_band_gap_eV": 3.45, "stable_charges": null, "transition_levels": [{"charges": "+1/-3", "above_valence_band_eV": null, "below_conduction_band_eV": null}]}, "structure": {"cell": {"a": 5.357, "c": 4.965}, "sites": [["Bi", "1a", 0, 0, 0], ["Sn", "1d", "1/3", "2/3", 0.5], ["Sb", "1f", "2/3", "1/3", 0.5], ["O", "6l", 0.3697, 0.01, 0.2791]], "relaxed_in": "r²SCAN", "starting_structure": "a calculated one, made by putting other elements into a structure from the Materials Project or the Crystallography Open Database and relaxing it with the learned potential PET-OMat"}, "ground_state": {"method": "r²SCAN", "program": "our DFT code", "energy_above_hull_meV_per_atom": 30, "magnetic_order": "none"}, "notes_on_the_results": {"notes": ["VASP then ran HSE06 on seven of the defect's structures and on the perfect cell, with the atoms held. Those are the states that were stable in r²SCAN or might become so, and the hybrid hasn't tested any other charge. The valence-band top is the perfect cell's highest level, moved by r²SCAN's step from its k-point to the true top, and the gap of 3.4 eV is HSE06's by our DFT code. These values leave out spin–orbit coupling, which narrows the ground state's gap by 0.39 eV.", "As the Fermi level rises through the gap, the defect's charge seems to go from +1 to −3. (+1/−3) isn't settled: at a charge of −1, a further hole may well be held like the one before it, but this method can't show by how much. The charge of +1 may not be stable at all, since the state at a charge of −2 may lie lower.", "Counting from the valence-band top, the study from r²SCAN's energies, in the same gap, has (+1/−2) unsettled at 0.29 eV; (−2/−3) at 0.76 eV. That study's energy at a charge of −2 isn't plain r²SCAN's, whose self-interaction tends to spread a carrier. The trapped hole's energy is taken from its orbital, as calculated in the same structure without that carrier. Not all of that study's levels are settled.", "At a charge of −3, its 6 nearest O (at first 2.40 Å away) move about 0.1 Å outwards. At a charge of +1, with two unpaired electrons and 98% of the atoms' spin on two O, one O atom nearby moves 1.3 Å towards the site, and then has 1 O at 1.22 Å, while one other O atom moves 1.2 Å towards the site.", "At a charge of +2, HSE06 leaves a force of 1.8 eV/Å, net of any in the perfect cell, on an atom of a localised state that misses being stable by 0.25 eV, so that state might gain up to some tenths of an eV by relaxing. With self-interaction taken out, the study in r²SCAN traps a hole 0.76 eV from the valence-band top, at a charge of −2. Methods can differ by half an eV or more on such a carrier, even on one structure.", "These further numbers aren't settled. A state at a charge of −2 isn't counted, since a carrier is bound less than in r²SCAN with its self-interaction taken out. If it is counted, then by HSE06's own states, at +3, +2, +1, 0, −1, −2 and −3, (−1/−2) lies 0.25 eV inside the valence band, the metastable (−2/−3) lies 0.23 eV above the valence-band top and (+1/−3) lies 0.57 eV above the valence-band top.", "The study in r²SCAN has these doubts, which the hybrid hasn't tested. With the Fermi level at the conduction-band bottom, Sn on Bi's site and a distant vacancy of Sn together cost 0.9 eV less, so there this vacancy may turn into such a pair.", "Another form of this crystal is 1 meV per atom lower, so this one may be unstable to a distortion that this supercell can't hold.", "The remaining notes are on the crystal's structure and ground state.", "Without spin–orbit coupling, a wide gap in r²SCAN of an oxide of Bi is typically within about 10% of the measured edge of absorption."]}, "run_times": {"this_property": ["Our DFT code, r²SCAN single point (9 atoms, 96 k-points): 7 s on 4 vCPUs (AMD EPYC).", "Our DFT code, HSE06 single point with band energies (9 atoms, 96 k-points, bands at 2 k-points): 46 s on 16 vCPUs (Intel Xeon).", "Our DFT code, r²SCAN single point with band energies (9 atoms, 150 k-points, bands at 4 k-points): 14 s on 4 vCPUs (Intel Xeon).", "Our DFT code, r²SCAN DFPT Γ-point phonons, permittivity and Born charges with their ground state (9 atoms, 96 k-points, further k-points of its own for the field's response): 39 s on 16 vCPUs (Intel Xeon).", "pydefect, finite-size charge corrections, 48 runs: 2 to 5 s each on 4 vCPUs (AMD EPYC), summing to 2.3 min.", "Its runs, timed or not, include those on the perfect crystal, and the semilocal search for the defect's structures."]}}